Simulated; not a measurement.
{"property": "hyperfine couplings of a paramagnetic defect, as ESR and ENDOR would see them", "host": "hafnon, HfSiO₄", "formula": "HfSiO4", "defect": "La on a site of Hf next to N on a site of O", "symbol": "La_Hf–N_O", "charge": 0, "spin_S": "1", "method": "Every coupling is calculated by DFT, and not measured, in the plane-wave PAW program VASP 6.6.1 (a patched build), with the tensors as in Szász, Hornos, Marsman and Gali (Phys. Rev. B 88, 075202). Each is under its method's name: the screened hybrid HSE06; DD-PBE0, an unscreened hybrid with a share of 1/ε∞ = 0.269 of exact exchange (with ε∞ from r²SCAN in our DFT code); the meta-GGA r²SCAN; or the GGA PBEsol. With less exact exchange a trapped carrier tends to spread further. The cell has 180 sites, on r²SCAN's lattice from our DFT code, with the Γ point alone, a cutoff of 400 eV and the PAW files Hf_sv, La_GW, N, O and Si_GW. The starting structure and the spin came from an earlier search over sites, shapes and spins, in r²SCAN and HSE06 in our DFT code. HSE06 relaxed it at that spin, aiming at forces under 0.05 eV/Å. Each method was then made self-consistent at that one structure and spin, from HSE06's orbitals. The contact term includes VASP's perturbative term for the core's polarisation at N and O, which VASP finds with a GGA's potential in every method. It leaves out the frozen core's polarisation at Hf, La and Si. No quadrupole coupling is given for La and Hf, as the field gradient there depends too much on the PAW file or on spin–orbit coupling. The calculation is scalar-relativistic, with no spin–orbit coupling, and so has no g shift and no orbital term. It has no vibrations either. Nuclear spins, moments and abundances are from EasySpin's table, after Stone (IAEA INDC(NDS)-0658 and 0650).", "lab_check": "For nuclei other than transition-metal guests' own, the method passed its check against 73 measured couplings of 45 centres: HSE06's median error in a coupling's size was 7%, with 65 within 30%. DD-PBE0's was 7%, r²SCAN's 10% and PBEsol's 19%. HSE06's median error in 16 measured quadrupole couplings' sizes was 8%, and 58 of 71 centres had the point group of their source's model. Signs weren't checked, and many of the measured values were read from abstracts or from others' tables. Another 8 measured centres have no finished calculation.", "known_error": "In tests in HSE06 on a few centres, the largest coupling of the atom with the most spin changed by up to 7% in a cell twice as large (5 centres, in SiC, AlN, Si₃N₄ and HfO₂), by up to 3% with a higher cutoff and finer grids (9 centres), and by under 1% when relaxed further (10). In the first two of those tests, weaker couplings changed by up to 11% and 6%. All of those were at the Γ point. For five more centres in smaller cells of InGaZnO₄, In₂O₃ and ZnO, three of them at a mean-value point, the higher cutoff and finer grids changed none by over 4%. In narrower gaps the spin reaches further, and the errors are larger: for Se⁺ in Si, in PBEsol, 512 sites on a mesh changed the nearest Si's coupling by about 20%, and a weaker one by over a factor of two. Each PAW file was tested on a few small radicals or free ions, against all-electron X2C in PySCF in the same functional, with the coupling's operator by our own code. Each isotope below has VASP's error in a for the worst test with s-like spin, and for the worst with pure p or d spin, whose a comes from polarisation alone, where there was such a test. Those errors are percentages of the all-electron HSE06 value, and a positive one lies on the side away from zero. With p or d spin, much of r²SCAN's and PBEsol's difference from HSE06 in a is this error in the core's treatment, so b and the atoms' spins compare the functionals more fairly. The field gradients weren't tested in that way. Quadrupole couplings of B, Zn, Ga, Ge and In may be somewhat off. Searching 61 defects again, with three times the random moves, found a lower state at 7 of their 183 stable charges (4%).", "definitions": "Couplings are for H = S·A·I, with the state's whole spin S, and include the sign of the isotope's magnetic moment. The isotropic part a is the contact term. The axial part b is half of the dipolar principal value of largest size, so an axial tensor has a + 2b along its axis and a − b across it. At g = 2, 28.0 MHz splits a line by 1 mT. Vzz is the electric field gradient's principal value of largest size, and η is |Vxx − Vyy|/|Vzz|. In the methods other than HSE06, b and Vzz are from the principal values whose axes lie nearest to HSE06's. An atom's spin is the net spin, in electrons, of all the space that is nearer to it than to any other atom, so a vacancy's is shared among its neighbours. The parts by angular momentum are those within its PAW sphere, which misses much of a diffuse orbital and can take in some of a neighbour's. Places are in Å from the defect's middle. They and the axes are in the Cartesian frame of the primitive cell below. A small v is a vacancy.", "notes": ["Another state, with S = 0, was relaxed too, and in HSE06 lies 0.31 eV above this one."], "structure_in_HSE06": {"in_words": "One La lies on an 8-fold site of Hf, with 7 O at 2.29 to 2.46 Å and 1 N at 2.66 Å. One N lies 0.34 Å from a 3-fold site of O, with 1 Si at 1.79 Å, 1 Hf at 2.26 Å and 1 La at 2.66 Å. Those two atoms are 2.66 Å apart.", "atoms_as_element_x_y_z_spin": ["La 0.00 -0.69 -1.14 0.02", "N 0.00 0.69 1.14 1.69", "Si 0.00 -0.84 2.06 0.00", "Hf 0.00 2.81 0.36 -0.02", "O 0.01 -2.95 -1.46 0.01", "O -2.26 -0.64 -0.70 0.01", "O 2.26 -0.63 -0.70 0.01", "O -0.01 1.62 -1.43 0.01", "O -1.29 -0.67 -3.18 0.00", "O 1.29 -0.67 -3.18 0.00", "O 0.00 -1.98 0.96 0.03", "O -1.21 2.63 2.30 0.07", "O 1.21 2.64 2.30 0.07", "O 1.24 -0.72 3.05 0.03", "O -1.24 -0.72 3.05 0.03"]}, "spin_on_all_atoms_by_element": {"HSE06": {"Hf": -0.02, "La": 0.03, "N": 1.69, "O": 0.31, "Si": 0.0}, "DD-PBE0": {"Hf": -0.02, "La": 0.03, "N": 1.7, "O": 0.3, "Si": 0.0}, "r²SCAN": {"Hf": -0.02, "La": 0.03, "N": 1.62, "O": 0.38, "Si": -0.01}, "PBEsol": {"Hf": -0.01, "La": 0.03, "N": 1.5, "O": 0.48, "Si": 0.0}}, "isotopes": {"¹³⁹La": {"I": "7/2", "γ/2π_MHz/T": 6.061, "Q_barn": 0.2, "natural_abundance_percent": 99.91, "tests_on_radicals": {"with pure d spin": "none", "with s-like spin": {"all_electron_a_in_HSE06_MHz": 2920, "VASP's_error_percent": {"HSE06": -8, "r²SCAN": -11, "PBEsol": -17}}, "VASP's_error_in_b_in_HSE06_percent": -2}}, "¹⁴N": {"I": "1", "γ/2π_MHz/T": 3.078, "Q_barn": 0.02044, "natural_abundance_percent": 99.632, "tests_on_radicals": {"with s-like spin": {"all_electron_a_in_HSE06_MHz": 127, "VASP's_error_percent": {"HSE06": 2, "r²SCAN": 13, "PBEsol": 5}}, "with pure p spin": {"all_electron_a_in_HSE06_MHz": 26.2, "VASP's_error_percent": {"HSE06": 6, "r²SCAN": 67, "PBEsol": 22}}, "VASP's_error_in_b_in_HSE06_percent": 3}}, "²⁹Si": {"I": "1/2", "γ/2π_MHz/T": -8.465, "natural_abundance_percent": 4.6832, "tests_on_radicals": {"with s-like spin": {"all_electron_a_in_HSE06_MHz": -416, "VASP's_error_percent": {"HSE06": 1, "r²SCAN": -5, "PBEsol": 2}}, "with pure p spin": {"all_electron_a_in_HSE06_MHz": -145, "VASP's_error_percent": {"HSE06": 3, "r²SCAN": -15, "PBEsol": 8}}, "VASP's_error_in_b_in_HSE06_percent": -1}}, "¹⁷O": {"I": "5/2", "γ/2π_MHz/T": -5.774, "Q_barn": -0.0256, "natural_abundance_percent": 0.038, "tests_on_radicals": {"with s-like spin": {"all_electron_a_in_HSE06_MHz": -275, "VASP's_error_percent": {"HSE06": 3, "r²SCAN": 15, "PBEsol": 6}}, "with pure p spin": {"all_electron_a_in_HSE06_MHz": -58.8, "VASP's_error_percent": {"HSE06": 5, "r²SCAN": 69, "PBEsol": 19}}, "VASP's_error_in_b_in_HSE06_percent": 2}}, "¹⁷⁷Hf": {"I": "7/2", "γ/2π_MHz/T": 1.728, "Q_barn": 3.37, "natural_abundance_percent": 18.6, "tests_on_radicals": {"with pure d spin": "none", "with s-like spin": {"all_electron_a_in_HSE06_MHz": 511, "VASP's_error_percent": {"HSE06": 10, "r²SCAN": 10, "PBEsol": 12}}, "VASP's_error_in_b_in_HSE06_percent": -7}}}, "about_the_shells": "No symmetry was imposed on the runs. The approximate point group has those of the crystal's operations that keep the nearby atoms within 0.07 Å (0.2 Å in a flexible network, if its bonds match), and the main spins and their couplings within 15%, in HSE06 or on a mesh if one was run. Spins and tensors are averaged over it, since the supercell and its k-point often have less symmetry than the defect. Where they split like nuclei by more than that, the group found is too low. A shell is the nuclei of one element that lie about as far from the defect's middle and whose principal values match within about 5% of the largest, by symmetry or by chance. Its values are their mean, and its place, neighbours and axis are those of one of them. Only the defect's own atoms, those with the most spin and the most strongly coupled are given, and none that lies nearly as close to the defect's image in the next cell. The values are for one frozen structure, whose spin can be gathered on fewer atoms than ESR finds. A real centre that hops or tunnels between like distortions shows their average, and one on another of the host's sites may differ.", "approximate_point_group": "Cs", "shells": [{"nucleus": "¹³⁹La", "count": 1, "role": "the defect's own", "place_Å": "0.00 -0.69 -1.14", "from_the_nearest_atom_with_the_most_spin_Å": 2.66, "neighbours": "7 O at 2.29 to 2.46 Å and 1 N at 2.66 Å", "spin_on_each_atom": {"HSE06": 0.025, "DD-PBE0": 0.025, "r²SCAN": 0.025, "PBEsol": 0.029}, "spin_in_its_sphere_in_HSE06": {"s": 0.002, "p": 0.015, "d": 0.003, "f": 0.002}, "isotropic_a_MHz": {"HSE06": 16.0, "DD-PBE0": 17.0, "r²SCAN": 22.1, "PBEsol": 2.6}, "axial_b_MHz": {"HSE06": 18.9, "DD-PBE0": 18.8, "r²SCAN": 20.6, "PBEsol": 21.7}, "principal_values_in_HSE06_MHz": [53.7, -2.98, -2.83], "axis_of_b_in_HSE06": "0.00 0.62 0.78"}, {"nucleus": "¹⁴N", "count": 1, "role": "the defect's own and the one with the most spin in HSE06", "place_Å": "0.00 0.69 1.14", "neighbours": "1 Si at 1.79 Å, 1 Hf at 2.26 Å and 1 La at 2.66 Å", "spin_on_each_atom": {"HSE06": 1.685, "DD-PBE0": 1.696, "r²SCAN": 1.623, "PBEsol": 1.497}, "spin_in_its_sphere_in_HSE06": {"s": 0.037, "p": 1.104}, "isotropic_a_MHz": {"HSE06": 21.3, "DD-PBE0": 21.7, "r²SCAN": 45.5, "PBEsol": 17.7}, "core's_part_of_a_in_HSE06_MHz": -41.3, "axial_b_MHz": {"HSE06": -20.9, "DD-PBE0": -21.0, "r²SCAN": -20.3, "PBEsol": -18.1}, "principal_values_in_HSE06_MHz": [43.3, 41.1, -20.4], "axis_of_b_in_HSE06": "0.00 0.86 -0.51", "quadrupole_coupling_eQVzz/h_MHz": {"HSE06": -5.21, "DD-PBE0": -5.26, "r²SCAN": -4.92, "PBEsol": -4.39}, "η_in_HSE06": 0.03}, {"nucleus": "²⁹Si", "count": 1, "place_Å": "0.00 -0.84 2.06", "from_the_nearest_atom_with_the_most_spin_Å": 1.79, "neighbours": "3 O at 1.58 to 1.60 Å and 1 N at 1.79 Å", "spin_on_each_atom": {"HSE06": 0.001, "DD-PBE0": 0.001, "r²SCAN": -0.005, "PBEsol": 0.003}, "spin_in_its_sphere_in_HSE06": {"s": -0.006, "p": -0.015, "d": 0.005}, "isotropic_a_MHz": {"HSE06": 24.4, "DD-PBE0": 24.6, "r²SCAN": 26.7, "PBEsol": 22.8}, "axial_b_MHz": {"HSE06": -0.33, "DD-PBE0": -0.32, "r²SCAN": -0.11, "PBEsol": -0.32}, "principal_values_in_HSE06_MHz": [24.8, 24.6, 23.7], "axis_of_b_in_HSE06": "0.00 0.85 -0.53"}, {"nucleus": "¹⁷O", "count": 2, "place_Å": "1.21 2.64 2.30", "from_the_nearest_atom_with_the_most_spin_Å": 2.57, "neighbours": "1 Si at 1.63 Å and 2 Hf at 2.13 to 2.29 Å", "spin_on_each_atom": {"HSE06": 0.068, "DD-PBE0": 0.066, "r²SCAN": 0.078, "PBEsol": 0.094}, "spin_in_its_sphere_in_HSE06": {"s": 0.003, "p": 0.06}, "isotropic_a_MHz": {"HSE06": -9.24, "DD-PBE0": -9.28, "r²SCAN": -11.0, "PBEsol": -7.72}, "core's_part_of_a_in_HSE06_MHz": 5.0, "axial_b_MHz": {"HSE06": -6.35, "DD-PBE0": -6.2, "r²SCAN": -7.17, "PBEsol": -7.91}, "principal_values_in_HSE06_MHz": [-21.9, -2.96, -2.81], "axis_of_b_in_HSE06": "0.33 0.85 0.42", "quadrupole_coupling_eQVzz/h_MHz": {"HSE06": -2.46, "DD-PBE0": -2.48, "r²SCAN": -2.23, "PBEsol": -2.07}, "η_in_HSE06": 0.76}, {"nucleus": "¹⁷⁷Hf", "count": 1, "place_Å": "0.00 2.81 0.36", "from_the_nearest_atom_with_the_most_spin_Å": 2.26, "neighbours": "7 O at 2.03 to 2.29 Å and 1 N at 2.26 Å", "spin_on_each_atom": {"HSE06": -0.018, "DD-PBE0": -0.018, "r²SCAN": -0.02, "PBEsol": -0.016}, "spin_in_its_sphere_in_HSE06": {"s": -0.001, "p": -0.002, "d": -0.018}, "isotropic_a_MHz": {"HSE06": -15.7, "DD-PBE0": -15.9, "r²SCAN": -17.9, "PBEsol": -14.1}, "axial_b_MHz": {"HSE06": -0.78, "DD-PBE0": -0.8, "r²SCAN": -0.88, "PBEsol": -0.6}, "principal_values_in_HSE06_MHz": [-17.3, -15.2, -14.7], "axis_of_b_in_HSE06": "0.00 0.96 -0.29"}, {"nucleus": "¹⁷O", "count": 2, "place_Å": "-1.24 -0.72 3.05", "from_the_nearest_atom_with_the_most_spin_Å": 2.68, "neighbours": "1 Si at 1.60 Å and 2 Hf at 2.12 to 2.26 Å", "spin_on_each_atom": {"HSE06": 0.033, "DD-PBE0": 0.031, "r²SCAN": 0.04, "PBEsol": 0.047}, "spin_in_its_sphere_in_HSE06": {"s": 0.001, "p": 0.029}, "isotropic_a_MHz": {"HSE06": -2.07, "DD-PBE0": -2.1, "r²SCAN": -2.67, "PBEsol": -1.15}, "core's_part_of_a_in_HSE06_MHz": 2.47, "axial_b_MHz": {"HSE06": -3.07, "DD-PBE0": -2.99, "r²SCAN": -3.62, "PBEsol": -3.94}, "principal_values_in_HSE06_MHz": [-8.2, 1.24, 0.76], "axis_of_b_in_HSE06": "0.20 0.77 -0.61", "quadrupole_coupling_eQVzz/h_MHz": {"HSE06": 2.56, "DD-PBE0": 2.57, "r²SCAN": 2.27, "PBEsol": 2.14}, "η_in_HSE06": 0.92}, {"nucleus": "¹⁷O", "count": 1, "place_Å": "0.00 -1.98 0.96", "from_the_nearest_atom_with_the_most_spin_Å": 2.67, "neighbours": "1 Si at 1.58 Å, 1 Hf at 2.13 Å and 1 La at 2.46 Å", "spin_on_each_atom": {"HSE06": 0.028, "DD-PBE0": 0.028, "r²SCAN": 0.034, "PBEsol": 0.042}, "spin_in_its_sphere_in_HSE06": {"p": 0.025}, "isotropic_a_MHz": {"HSE06": -0.7, "DD-PBE0": -0.72, "r²SCAN": -1.31, "PBEsol": 0.12}, "core's_part_of_a_in_HSE06_MHz": 2.11, "axial_b_MHz": {"HSE06": -1.64, "DD-PBE0": -1.61, "r²SCAN": -1.83, "PBEsol": -1.96}, "principal_values_in_HSE06_MHz": [-3.99, 2.24, -0.35], "axis_of_b_in_HSE06": "0.00 0.98 -0.19", "quadrupole_coupling_eQVzz/h_MHz": {"HSE06": -3.51, "DD-PBE0": -3.52, "r²SCAN": -3.26, "PBEsol": -3.07}, "η_in_HSE06": 0.14}, {"nucleus": "²⁹Si", "count": 1, "place_Å": "0.00 2.62 3.39", "from_the_nearest_atom_with_the_most_spin_Å": 2.97, "neighbours": "4 O at 1.62 to 1.63 Å", "spin_on_each_atom": {"HSE06": -0.003, "DD-PBE0": -0.003, "r²SCAN": -0.002, "PBEsol": -0.001}, "spin_in_its_sphere_in_HSE06": {"s": -0.001, "p": -0.001}, "isotropic_a_MHz": {"HSE06": 2.8, "DD-PBE0": 2.73, "r²SCAN": 3.3, "PBEsol": 3.39}, "axial_b_MHz": {"HSE06": -0.49, "DD-PBE0": -0.5, "r²SCAN": -0.49, "PBEsol": -0.46}, "principal_values_in_HSE06_MHz": [3.35, 3.22, 1.81], "axis_of_b_in_HSE06": "0.00 0.62 0.79"}], "zero_field_splitting": {"about": "It's for H = D(Sz² − S(S+1)/3) + E(Sx² − Sy²), and has only the electrons' magnetic dipole interaction, in one spin-polarised determinant. That leaves out spin–orbit coupling, which matters beside heavier atoms, or where two spins share one atom or a diatomic. It isn't corrected for spin contamination, which can change it by tens of per cent. A D or an E under about 150 MHz can be wholly the supercell's, and where E is near D/3, D's sign means little. Unless symmetry makes it zero, a small E beside a large D is rough, and is given only as a bound. It missed its check against 8 measured centres in diamond, SiC and h-BN: HSE06's median error in D's size was 42%, with 6 too large, and PBEsol's was 23%.", "D_MHz": {"HSE06": 45325, "DD-PBE0": 45980, "r²SCAN": 44105, "PBEsol": 34535}, "size_of_E_MHz": {"HSE06": "under 640", "DD-PBE0": "under 650", "r²SCAN": "under 710", "PBEsol": "under 500"}, "axis_in_HSE06": "0.00 0.86 -0.51"}, "agreement_between_methods": {"about": "Each is against HSE06. The overlap is 1 − Σ|s − s′|/Σ(|s| + |s′|) over all atoms, and is 1 where their spins are the same. The counts and the mean are over the shells above that have a principal value of 5 MHz or more in HSE06, and the mean is of the changes' sizes, in the principal value whose axis lies nearest to that of HSE06's largest. DD-PBE0 has nearly HSE06's share of exact exchange in this host, so their agreement is little test.", "DD-PBE0": {"overlap_of_the_atoms'_spins": 0.99, "shells_with_the_same_sign_of_a": "6 of 6", "same_strongest_shell": true, "mean_change_in_the_largest_principal_value_percent": 1}, "r²SCAN": {"overlap_of_the_atoms'_spins": 0.97, "shells_with_the_same_sign_of_a": "6 of 6", "same_strongest_shell": false, "mean_change_in_the_largest_principal_value_percent": 22}, "PBEsol": {"overlap_of_the_atoms'_spins": 0.91, "shells_with_the_same_sign_of_a": "6 of 6", "same_strongest_shell": true, "mean_change_in_the_largest_principal_value_percent": 11}}, "host_crystal": {"space_group": "I4_1/amd", "primitive_cell_Å": ["3.2906 3.2906 2.9854", "-3.2906 -3.2906 2.9854", "3.2906 -3.2906 -2.9854"], "supercell_matrix": [[3, 1, 1], [-1, 0, 2], [-2, -3, -2]], "nearest_image_Å": 13.7}, "run_times": ["a rough start in PBEsol or PBEsol+U, an HSE06 relaxation, and the couplings in HSE06 and then in the three other methods, in VASP (180 atoms): 44,529 s on 16 vCPUs (AMD EPYC).", "a rough start in PBEsol or PBEsol+U and an HSE06 relaxation of the other state, in VASP (180 atoms): 7,634 s on 16 vCPUs (Intel Xeon)."]}